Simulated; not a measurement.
{"formula": "Sr4NiFe3O12", "space_group": "Im-3m", "property": "magnetic ordering temperature, exchange couplings and magnons", "method": {"name": "r²SCAN linear response, with a classical Monte Carlo", "program": "The DFT code and UppASD 6.0.2"}, "notes": ["The spins are turned slightly, with all the electrons free to relax, and the energy is mapped on E = −Σ J e·e over pairs of unit vectors, so a positive J favours parallel spins.", "The response leaves out the U with which the crystal was relaxed.", "The Curie–Weiss temperature is much rougher than an ordering temperature, and can have the wrong sign where couplings compete.", "A coupling's neighbours are the number of such pairs that an atom of its first site has, on average.", "An element's sites are numbered as they come in the structure.", "The remaining notes are on the crystal's structure and ground state.", "r²SCAN+U can choose the wrong magnetic order, or give one to a crystal that really has none."], "caution": "Some of these results are doubtful; see the notes after them.", "values": {"curie_temperature_K": 705, "mean_field_temperature_K": 953, "curie_weiss_temperature_K": 953, "model_keeps_the_order": true, "magnon_bandwidth_meV": 182, "mean_spins_with_what_they_induce_μB": {"Fe": 4.0}, "chief_couplings": [{"pair": "Fe–Fe", "distance_Å": 3.83, "neighbours": 4, "J_meV": 44.0}, {"pair": "Fe–Fe", "distance_Å": 5.42, "neighbours": 8, "J_meV": 5.2}, {"pair": "Fe–Fe", "distance_Å": 7.67, "neighbours": 2, "J_meV": 11.7}, {"pair": "Fe–Fe", "distance_Å": 7.67, "neighbours": 4, "J_meV": 5.9}]}, "structure": {"cell": {"a": 7.667}, "sites": [["Sr", "8c", 0.25, 0.25, 0.25], ["Ni", "2a", 0, 0, 0], ["Fe", "6b", 0, 0.5, 0.5], ["O", "12d", 0.25, 0, 0.5], ["O", "12e", 0.2556, 0, 0]], "relaxed_in": "r²SCAN+U (U = 2.4 eV on Ni and 2.5 eV on Fe)", "starting_structure": "a calculated one from the Alexandria database"}, "ground_state": {"method": "r²SCAN+U", "program": "dft", "energy_above_hull_meV_per_atom": 23, "magnetic_order": "ferromagnetic"}, "notes_on_the_results": {"notes": ["An oxide or a halide without a gap is often a false metal, whose couplings can be far from the real crystal's.", "In this calculation it is a metal. The moments on Ni (1.20 μB), O1 (0.11 μB) and O2 (0.11 μB) count as induced, and not as spins. Induced moments are by Hirshfeld's partitioning.", "All of one atom's couplings add up to: Fe +246 meV. The model fades them out between 12 and 24 Å, and each sum is of the faded ones, though the chief couplings are given whole.", "In the model this order is stable against every small turn, so no spiral, canting or other order lies lower.", "The magnons are from linear spin-wave theory without anisotropy, and the stiffness D of ħω = Dq² is 349 meV Å². That is an exchange stiffness A of 7.5 pJ/m. But the long waves depend too much on distant couplings for that to be given as a value. The higher magnons would be broadened by the electrons' spin flips.", "The response is on a k-mesh of 512 points, with a smearing of 0.1 eV.", "A metal's distant couplings converge slowly. In our test on 142 metals of up to 16 atoms, by the force theorem, a k-mesh 1.5 times as fine, with the couplings faded out by 36 Å, changed the mean-field temperature by a median 1%. It changed those stiffnesses and magnon speeds that we would give as values by a median 3%, and one in ten by over 14%, and it reversed the order's stability against small turns in 9 of the metals.", "The remaining notes are on the crystal's structure and ground state.", "The crystal comes out as a metal with its U, which suits insulators: a U favours moments, and an order of charges or orbitals that would open a gap can be missed."]}, "run_times": {"this_property": ["r²SCAN single point (20 atoms, 4×4×4 k-mesh, spin-polarised, light settings): 12 s on 4 vCPUs (AMD EPYC).", "r²SCAN single point with exchange couplings (20 atoms, 8×8×8 k-mesh, spin-polarised): 12 min on 4 vCPUs (Intel Xeon).", "UppASD, classical Heisenberg Monte Carlo temperature scan with the model's ground state and spin waves (3 spins and 1,149 couplings per cell, supercells of some thousands of spins): 6.0 min on 2 vCPUs (AMD EPYC).", "Together these used 59 vCPU-minutes."]}}